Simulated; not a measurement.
{"formula": "YMgAg", "space_group": "P-62m", "property": "phonon spectrum", "method": {"name": "harmonic phonons by finite displacements in r²SCAN", "program": "The DFT code for the forces and phonopy 4.13 for the interpolation, with our own scripts for the force constants and sums", "known_error": "In our tests on crystals that r²SCAN makes metals without moments, the entropy at 298 K was typically 2% from the measured one and at worst 13% too low (13 crystals), the highest optical frequency at Γ, without any longitudinal shift, typically 4% and at worst 14% (14), and the zone's boundary wasn't tested."}, "notes": ["The force constants are from frozen waves at 6 distinct wavevectors, on a superlattice that is at least 15 Å across.", "The electrons are smeared by 0.15 eV, which weakens any anomaly that comes from the Fermi surface.", "The sums over the modes are given whether or not the crystal survives to each temperature, and leave out anharmonicity, thermal expansion and the electrons' part.", "The k-points can move a metal's low modes far: in our tests a denser mesh raised one by half in one metal, and made a large imaginary one real in another.", "An instability that the Fermi surface causes between the calculated wavevectors could be missed, as could a weak one to a uniform strain.", "The Debye temperature is that of a Debye spectrum with the same mean frequency, and can lie far from the usual one, which rests on the sound waves.", "The dispersion's lines are in the reciprocal axes of the conventional cell, and run from Γ up to the wave that doubles the primitive cell. A point with * is interpolated, which is least sure for the lowest branches, and can make a real mode imaginary."], "structure": {"cell": {"a": 7.633, "c": 4.187}, "sites": [["Y", "3f", 0.4136, 0, 0], ["Mg", "3g", 0.7563, 0, 0.5], ["Ag", "1a", 0, 0, 0], ["Ag", "2d", "1/3", "2/3", 0.5]], "relaxed_in": "r²SCAN", "starting_structure": "a measured one from the Crystallography Open Database"}, "values": {"has_imaginary_modes": false, "highest_frequency_cm-1": 259, "optical_frequencies_at_gamma_cm-1": [78, 78, 90, 90, 96, 97, 109, 111, 111, 113, 114, 114, 124, 124, 131, 191, 205, 205, 216, 216, 224, 224, 235, 253], "frequencies_at_zone_boundary_cm-1": {"M": [51, 51, 64, 65, 76, 84, 88, 93, 100, 101, 108, 111, 111, 115, 119, 121, 121, 123, 195, 198, 205, 219, 223, 224, 228, 229, 253], "L": [51, 55, 64, 71, 72, 74, 77, 90, 93, 98, 100, 104, 110, 114, 116, 117, 129, 131, 194, 200, 203, 206, 212, 216, 220, 225, 258], "A": [61, 69, 69, 72, 72, 86, 88, 90, 90, 97, 97, 107, 107, 110, 111, 111, 118, 134, 188, 197, 197, 211, 214, 214, 228, 228, 256]}, "dispersion_cm-1": {"(ζ, 0, 0)": {"ζ = 0": [0, 0, 0, 78, 78, 90, 90, 95, 97, 109, 111, 111, 113, 114, 114, 124, 124, 131, 191, 205, 205, 216, 216, 224, 224, 235, 253], "ζ = 1/4*": [26, 33, 50, 71, 76, 87, 94, 95, 95, 106, 110, 110, 113, 115, 115, 122, 123, 128, 194, 201, 205, 218, 219, 224, 226, 233, 253], "ζ = 1/2": [51, 51, 64, 65, 76, 84, 88, 93, 100, 101, 108, 111, 111, 115, 119, 121, 121, 123, 195, 198, 205, 219, 223, 224, 228, 229, 253]}, "(ζ, ζ, 0)": {"ζ = 0": [0, 0, 0, 78, 78, 90, 90, 95, 97, 109, 111, 111, 113, 114, 114, 124, 124, 131, 191, 205, 205, 216, 216, 224, 224, 235, 253], "ζ = 1/3*": [58, 60, 60, 71, 71, 77, 91, 91, 94, 105, 105, 113, 114, 117, 119, 119, 120, 120, 198, 199, 199, 222, 222, 227, 227, 228, 253], "ζ = 1/2": [51, 51, 64, 65, 76, 84, 88, 93, 100, 101, 108, 111, 111, 115, 119, 121, 121, 123, 195, 198, 205, 219, 223, 224, 228, 229, 253]}, "(0, 0, ζ)": {"ζ = 0": [0, 0, 0, 78, 78, 90, 90, 95, 97, 109, 111, 111, 113, 114, 114, 124, 124, 131, 191, 205, 205, 216, 216, 224, 224, 235, 253], "ζ = 1/4": [48, 48, 67, 79, 84, 84, 85, 85, 94, 100, 100, 105, 113, 113, 118, 118, 124, 125, 190, 201, 201, 216, 216, 226, 227, 227, 256], "ζ = 1/2": [61, 69, 69, 72, 72, 86, 88, 90, 90, 97, 97, 107, 107, 110, 111, 111, 118, 134, 188, 197, 197, 211, 214, 214, 228, 228, 256]}}, "density_of_states": {"bin_width_cm-1": 20, "percent_of_modes": [0, 1, 6, 13, 14, 24, 8, 0, 0, 7, 13, 10, 4]}, "mean_frequency_cm-1": 135, "mean_frequency_by_element_cm-1": {"Y": 106, "Mg": 207, "Ag": 92}, "debye_temperature_of_the_mean_frequency_K": 259, "widest_gap_cm-1": 54, "branch_groups": [{"branches": 18, "range_cm-1": [0, 134], "kinetic_energy_percent": {"Ag": 48, "Y": 47}}, {"branches": 8, "range_cm-1": [188, 235], "kinetic_energy_percent": {"Mg": 92}}, {"branches": 1, "range_cm-1": [253, 259], "kinetic_energy_percent": {"Mg": 94}}], "zero_point_energy_meV_per_atom": 25.1, "vibrational_free_energy_meV_per_atom": {"50 K": 24, "100 K": 19, "200 K": -5, "298 K": -40, "600 K": -192, "1000 K": -453}, "vibrational_entropy_J_per_K_mol_atoms": {"50 K": 5.4, "100 K": 15.3, "200 K": 29.7, "298 K": 39.0, "600 K": 56.1, "1000 K": 68.7}, "isochoric_heat_capacity_J_per_K_mol_atoms": {"50 K": 10.1, "100 K": 18.1, "200 K": 22.8, "298 K": 23.9, "600 K": 24.7, "1000 K": 24.8}, "isochoric_specific_heat_at_298_K_J_per_g_K": 0.325, "mean_on_site_force_constant_N_per_m": {"Y": 65, "Mg": 64, "Ag": 61}, "rms_displacement_along_one_axis_at_298_K_Å": {"Y": 0.107, "Mg": 0.11, "Ag": 0.11}, "rms_displacement_along_one_axis_at_0_K_Å": {"Y": 0.045, "Mg": 0.061, "Ag": 0.044}, "rms_displacement_by_axis_at_298_K_Å": {"Y": {"c": 0.111, "perpendicular to c": 0.105}, "Mg": {"c": 0.117, "perpendicular to c": 0.107}, "Ag": {"c": 0.11, "perpendicular to c": 0.11}}}, "ground_state": {"method": "r²SCAN", "program": "dft", "energy_above_hull_meV_per_atom": 0, "magnetic_order": "none"}, "notes_on_the_results": {"notes": ["The zone's boundary is listed only where a wave doubles the cell. The softest mode there has 53% of its kinetic energy on Ag and 43% on Y, and moves the atoms mostly perpendicular to c."]}, "run_times": {"this_property": ["r²SCAN single point (9 atoms, 576 k-points): 30 s on 4 vCPUs (AMD EPYC).", "r²SCAN single point, 39 runs: from 29 s (9 atoms, 576 k-points) to 4.8 min (36 atoms, 144 k-points) on 16 vCPUs, summing to 78 min.", "phonopy, phonon spectrum and thermal properties from given force constants (9 atoms): 2 s on 4 vCPUs (AMD EPYC).", "phonopy, phonon density of states from given force constants (9 atoms): 2 s on 4 vCPUs (AMD EPYC).", "phonopy, phonon dispersion from given force constants (9 atoms): 3 s on 4 vCPUs (AMD EPYC).", "Together these used 21 vCPU-hours."]}}